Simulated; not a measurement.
{"formula": "ThRhSi3", "space_group": "I4mm", "property": "electron–phonon coupling and superconductivity", "method": {"name": "Harmonic phonons and their coupling to the electrons by linear response in PBEsol, with spin–orbit coupling, and then the isotropic Eliashberg equations, with an assumed μ* of 0.13, the conventional value (arXiv:cond-mat/9604124), which we take at the phonons' root mean square energy", "program": "dft", "known_error": "In our tests on 11 heavy superconductors it gave 0.4 to 3.4 times the measured transition temperatures, and typically 0.8 times."}, "notes": ["The mesh of phonons stands for a supercell 12 Å wide. The electrons' smearing of 0.4 eV, with which the phonons were calculated, can hide a weak charge-density wave. For the sums over the Fermi surface, the phonons and their coupling were interpolated onto a much denser mesh.", "A transition temperature of zero means that none was found down to 0.1 K.", "Our own script gets the gap at 0 K, which is Δ and not 2Δ, from the isotropic transition by Mitrović's fit, the coherence length from that gap, and the penetration depth from λ and the plasma energy, as means over directions for a crystal without defects.", "It's in PBEsol since we don't run r²SCAN's linear response with spin–orbit coupling."], "caution": "Some of these results are doubtful; see the notes after them.", "values": {"electron_phonon_coupling_lambda": 0.37, "lambda_by_the_element_that_moves": {"Th": 0.09, "Rh": 0.08, "Si": 0.2}, "three_lowest_branches_share_of_lambda_percent": 24, "most_strongly_coupled_share_of_the_zone_that_gives_half_of_lambda_percent": 36, "superconducting_temperature_K": 0.17, "superconducting_temperature_at_other_mu_star_K": {"0.10": 0.49, "0.16": 0}, "superconducting_temperature_anisotropic_K": 0.18, "superconducting_temperature_by_mcmillans_formula_K": 0.21, "superconducting_temperature_by_allen_and_dynes_formula_K": 0.21, "superconducting_gap_meV": 0.027, "london_penetration_depth_nm": 60, "coherence_length_nm": 3100, "sommerfeld_coefficient_with_phonon_enhancement_mJ_per_K2_per_mol_of_formula_units": 5.4, "states_of_both_spins_at_fermi_level_per_eV_per_atom": 0.33, "plasma_energy_eV": 3.9, "root_mean_square_fermi_speed_1e6_m_per_s": 0.54, "coupling_weighted_logarithmic_mean_phonon_energy_meV": 19, "coupling_weighted_root_mean_square_phonon_energy_meV": 26, "lambda_times_mean_square_phonon_energy_meV2": 240, "phonon_energy_below_which_half_of_lambda_lies_meV": 18, "highest_phonon_energy_meV": 52}, "measured": ["Measured: superconducting temperature 1.76 K (tI10)."], "structure": {"cell": {"a": 4.262, "c": 9.665}, "sites": [["Th", "2a", 0, 0, 0], ["Rh", "2a", 0, 0, 0.3439], ["Si", "2a", 0, 0, 0.5894], ["Si", "4b", 0, 0.5, 0.2357]], "relaxed_in": "r²SCAN", "starting_structure": "a calculated one from the Materials Project"}, "ground_state": {"method": "r²SCAN", "program": "dft", "energy_above_hull_meV_per_atom": 0, "magnetic_order": "none"}, "notes_on_the_results": {"notes": ["The values aren't for the structure given, but for the one to which it relaxes again in PBEsol without spin–orbit coupling, where its volume is 2.0% smaller.", "The anisotropic transition temperature is from equations that let the gap vary over the Fermi surface, and follow the density of states away from the Fermi level. At a quarter of that temperature, the middle 90% of the states at the Fermi level have gaps of 0.021 to 0.031 meV, a spread of 38% of their mean. With a transition under 1 K, that spread is unsure, and isn't among the values.", "With an eighth of the points on the mesh for the Fermi surface, λ comes out 1% higher, and the transition within 0.1 K. The full mesh's density of states is within 3% of the converged one. The phonons' own mesh wasn't refined. At q = (0.5, 0, 0.5) in the reciprocal axes of the cell that is given, where a distortion would double the primitive cell, the phonons are merely interpolated, so an instability there could be missed."]}, "run_times": {"this_property": ["PBEsol single point, 2 runs (5 atoms): 7 s (128 k-points) and 12 s (1,152 k-points) on 4 vCPUs (Intel Xeon).", "PBEsol relaxation (5 atoms, 432 k-points, 5 steps): 13 s on 4 vCPUs (Intel Xeon).", "PBEsol+SOC DFPT electron–phonon coupling with its ground state, Boltzmann resistivity and Eliashberg equations (5 atoms, 432 k-points, 16-point q-mesh, 8,192-point fine k- and q-mesh): 3.9 h on 60 vCPUs (Intel Xeon).", "Together these used 231 vCPU-hours."]}}